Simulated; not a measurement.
{"title": "HF breaking the Si–O back bond of (*N)(*O)₂SiF, with NH₃ as the proton's relay, on amorphous Si₂N₂O with 1.7 NH₂, 3.4 OH and 3.4 NH per nm², at site 2", "sort": "cleavage of a back bond", "process": "chemical etching, by neutral molecules or atoms in a vacuum, with no ions, light or solvent", "equation": "(*N)(*O)₂SiF + HF(g) + NH₃(g) → (*N)(*O)SiF₂ + *OH + NH₃(g)", "notation": "A star marks an atom that is bound to the rest of the solid, a dot a dangling bond, and (g) one molecule or atom in the gas.", "surface": "amorphous Si₂N₂O with 1.7 NH₂, 3.4 OH and 3.4 NH per nm². On the reacting Si atom, F took the place of NH₂. The values are those of this slab's site 2 alone, and a glass's other sites can differ widely, even with the same formula.", "molecules": ["HF, hydrogen fluoride", "NH₃, ammonia"], "series": [{"series": "A molecule breaks one of a surface atom's bonds (the etchant: HF; the surface: amorphous Si₂N₂O with 1.7 NH₂, 3.4 OH and 3.4 NH per nm²; the site: 2; the bond: to *O (a back bond); the atom's end groups: F; the atom's bonds to the solid: 3)", "what_changes": "the proton's relay", "here": "NH₃"}, {"series": "A molecule breaks one of a surface atom's bonds (the etchant: HF; the proton's relay: NH₃; the surface: amorphous Si₂N₂O with 1.7 NH₂, 3.4 OH and 3.4 NH per nm²; the site: 2; the atom's end groups: F; the atom's bonds to the solid: 3; the kind of bond: one to the solid)", "what_changes": "the bond", "here": "to *O (a back bond)"}, {"series": "A molecule breaks one of a surface atom's bonds (the etchant: HF; the proton's relay: NH₃; the surface: amorphous Si₂N₂O with 1.7 NH₂, 3.4 OH and 3.4 NH per nm²; the site: 2; the bond: to *O (a back bond); the atom's bonds to the solid: 3)", "what_changes": "the atom's end groups", "here": "F"}, {"series": "A molecule breaks one of a surface atom's bonds (the etchant: HF; the proton's relay: NH₃; the atom's end groups: F; the atom's bonds to the solid: 3; the kind of bond: one to the solid)", "what_changes": "the surface and its site, and where an atom has unlike bonds the one that breaks", "here": "amorphous Si₂N₂O with 1.7 NH₂, 3.4 OH and 3.4 NH per nm²; site 2; (*N)(*O)₂SiF; bond to *O (a back bond)"}, {"series": "A molecule breaks one of a surface atom's bonds (the etchant: HF; the proton's relay: NH₃; the surface: amorphous Si₂N₂O with 1.7 NH₂, 3.4 OH and 3.4 NH per nm²; the site: 2; the atom's end groups at first: F; the kind of bond: one to the solid; the earlier steps' gas: HF)", "what_changes": "the number of earlier steps on that atom, and where an atom has unlike bonds the one that breaks", "here": "0, (*N)(*O)₂SiF, bond to *O (a back bond)"}], "method": {"slab": "The slab was cut from a glass that learned NEP potentials quenched from the melt, and that r²SCAN+rVV10 relaxed to zero stress. Its lower part is held, and the cut bonds there are capped with H. The learned PET-MAD-S 1.6 annealed both the glass and the slab's top, and r²SCAN+rVV10 then chose among several forms. For this record DFT relaxed all but the 43 held atoms of the slab's 113 (Si₃₅N₃₇H₂₂O₁₈F), in a periodic cell of 10.92 by 10.79 Å at 90° (1.18 nm²) that is 25 Å high. The cell's sides and the held atoms' places were set beforehand, with our DFT code, another plane-wave PAW code.", "dft": "Plane-wave PAW DFT in VASP 6.6.1, with a cutoff of 500 eV, the Γ point alone, Gaussian smearing of 0.01 eV and a dipole correction. Each gas is one molecule in a box, at the same cutoff. The PAW datasets are VASP's F_GW_new, H_GW, N_GW_new, O_GW_new and Si, whose projectors are applied in real space on slabs. Structures were converged on r²SCAN+rVV10's own forces, to 0.03 eV/Å unless a doubt says otherwise, by our optimiser, in which a learned potential only chooses the next point. Each energy is then a single point from a fresh start, with its total moment held at a whole number. Where a closed shell on a slab had orbitals that polarise easily, or a narrow gap, a start with opposed moments was tried too, and a triplet if that won, if the gap was narrow or, in r²SCAN+rVV10, if one atom had filled and empty levels close together. A molecule with a small gap was tried at other total moments. Other methods began from r²SCAN+rVV10's moments, and on a slab kept an open shell's total. The lowest state is given, and that search can miss a lower one. The values in HSE06-D3(BJ), rev-vdW-DF2 and RPBE are such single points on r²SCAN+rVV10's structures, and not those methods' own minima or saddles. RPBE has no dispersion term, so can put a state that dispersion binds, as it does a large adsorbed molecule, far too high. Short launches in RPBE start each run, seed its spins, and print the charges of r²SCAN+rVV10's orbitals, which they then hold still. Their energies and forces, of which VASP can warn, aren't used. HSE06's exact exchange is on VASP's coarser grid (PRECFOCK = Fast), which by an estimate puts about 1% of such cases off by 0.02 to 0.05 eV, or over 10% of a small value.", "search": "Paths were searched with the potential PET-MAD (PET-MAD-S 1.6, learned from r²SCAN without spin), with D3(BJ) added. From 2 choices of reacting atoms it relaxed 179 poses with the bonds half made, tried to climb from 27 of them to saddles, and drove the bonds from 16 other starts, and found 22 paths, repeats included. 4 of the lowest paths were then tried in DFT. The record gives one that runs downhill from the gas if there is one, and otherwise the lowest, preferring those without side reactions. Each saddle has a negative curvature in DFT, and was followed down on both sides. A lower path, or another reaction altogether, may exist. Any barrier between the gas and the path's start wasn't searched for in DFT. Beside those counts, a second search from 40 new starts, with another learned potential, offered DFT two further paths. The lowest product was also sought by a second search, from new starts. Adsorbed forms were then sought again, by 347 relaxations on PET-MAD, this time also keeping those in which a proton passes to a base. Some began on the nearby NH₂ groups, which was only tried for hydrogen halides. DFT relaxed 3 of the new forms.", "zero_point_terms": "They are harmonic, from the vibrations of 12 atoms at and around the reacting bonds, with all the others held. DFT's are from central differences of 0.03 Å, which soften the turning of an X–H, so that a free H₂'s or HF's reads up to about 200i cm⁻¹. "}, "known_errors": ["Where 17 saddles from the same search were set against experiments, mostly for small molecules on silicon and metals, r²SCAN+rVV10's energy from the gas was off by 0.38 eV on average (70% of their mean size), and too low in 16. Against seven measured activation energies of eliminations from silanes, halodisilanes and germanes in the gas, r²SCAN+rVV10 with zero-point terms was off by 0.18 eV on average (8%), and missed our mark on the changes between like reactions (0.28 eV off, or about 100% of their mean size). On those molecules ωB97M-V (7%) and CCSD(T) (5%) met our marks. The highest step of one atom's removal didn't predict the measured activation energies of eight whole etches of Si and SiO₂, and missed our mark. Three of those, all by halogens or their atoms, had a stage for which no path to a stable product was found, and the other five were off by 0.8 eV on average (about 80%). These checks, and any counts of repeated searches, are from calculations in our DFT code, another code. The quickest 26 of 28 steps that were searched afresh in both codes had the same sort of outcome, though in one a search found only a part of the path. Their r²SCAN+rVV10 barriers and other energies differed by a mean 0.018 eV (under 2%), and by at most 0.05 eV but for two reaction energies (0.13 and 0.28 eV), whose searches probably found different products. The other 2 weren't compared.", "In a random 44 steps with a whole barrier, a harder search from another seed moved that by a mean 0.04 eV (3%), and lowered no highest saddle by over 0.05 eV, but in two it found only a barrier 0.3 or 0.5 eV (5 or 48%) higher. Of eight with a partial or stray path, it lowered one by 1.05 eV (75% of those barriers' mean). Of 11 with no barrier, it gave a saddle in one. ", "Energies are electronic ones, extrapolated to no smearing, with no zero-point, thermal or entropy terms and no spin–orbit coupling. They hold for this slab and coverage, and the slab's size wasn't varied for this case.", "A lower adsorbed form may still lie nearby. "], "doubts": ["This is one patch of 1.2 nm² of one glass, whose sites differ from each other and from other patches'. Its top has tetrahedra that share an edge, which may be unusually reactive.", "Some of these results are doubtful; see the notes after them."], "reacting_bonds": {"mechanism_searched": "The reacting Si atom gains F, and the O atom from which it parts gains H. The proton goes by way of NH₃, which takes it and gives up one of its own.", "site_and_mechanism": "by a relay", "bonds_to_form": ["Si84–F114", "N116–H115", "O74–H117"], "bonds_to_break": ["F114–H115", "N116–H117", "Si84–O74"]}, "outcome": "One saddle was found on the path. The step's largest rise is from the adsorbed complex to the products apart.", "values": [{"quantity": "barrier, for a later part of the step", "definition": "The energy of the saddle less that of the adsorbed complex. The path itself starts 0.06 eV above the latter, and no barrier between those two was calculated.", "eV": {"r²SCAN+rVV10": 0.67, "HSE06-D3(BJ)": 0.77, "rev-vdW-DF2": 0.76, "RPBE": 0.99}, "agreement": "The slab's 3 methods with dispersion span 0.10 eV, or 15% of r²SCAN+rVV10's value.", "zero_point_term_to_add_eV": {"r²SCAN+rVV10": -0.02}}, {"quantity": "saddle's energy from the gas, for a later part of the step", "definition": "The energy of the saddle less that of the reactants apart. It's negative where the saddle lies below the gas's level.", "eV": {"r²SCAN+rVV10": -1.06, "HSE06-D3(BJ)": -0.85, "rev-vdW-DF2": -0.9, "RPBE": 0.1}, "agreement": "The slab's 3 methods with dispersion agree on the sign, and span 0.21 eV, or 20% of r²SCAN+rVV10's value. RPBE, without dispersion, has the opposite sign to r²SCAN+rVV10.", "zero_point_term_to_add_eV": {"r²SCAN+rVV10": 0.19}}, {"quantity": "reverse barrier, for a part of the step", "definition": "The energy of the saddle less that of the path's end.", "eV": {"r²SCAN+rVV10": 0.31, "HSE06-D3(BJ)": 0.34, "rev-vdW-DF2": 0.34, "RPBE": 0.56}, "agreement": "The slab's 3 methods with dispersion span 0.03 eV, or 10% of r²SCAN+rVV10's value.", "zero_point_term_to_add_eV": {"r²SCAN+rVV10": -0.02}}, {"quantity": "largest rise", "definition": "Each method's own largest rise from one state to a later one, between the reactants and the products, among the states that it calculated. In r²SCAN+rVV10 it's from the adsorbed complex to the products apart.", "eV": {"r²SCAN+rVV10": 1.25, "HSE06-D3(BJ)": 1.3, "rev-vdW-DF2": 1.28, "RPBE": 0.99}, "agreement": "The slab's 3 methods with dispersion span 0.05 eV, or 4% of r²SCAN+rVV10's value.", "zero_point_term_to_add_eV": {"r²SCAN+rVV10": -0.12}}, {"quantity": "adsorption energy", "definition": "The energy of the adsorbed complex less that of the reactants apart. It's negative where the gas binds, and includes a proton's move to a base. Only places near the reacting sites were searched.", "eV": {"r²SCAN+rVV10": -1.73, "HSE06-D3(BJ)": -1.62, "rev-vdW-DF2": -1.66, "RPBE": -0.89}, "agreement": "The slab's 3 methods with dispersion agree on the sign, and span 0.11 eV, or 6% of r²SCAN+rVV10's value. RPBE, without dispersion, has the same sign as r²SCAN+rVV10.", "zero_point_term_to_add_eV": {"r²SCAN+rVV10": 0.21}}, {"quantity": "reaction energy", "definition": "The energy of the products apart less that of the reactants apart. It's negative where the step releases energy. The surface after was relaxed from this path's end, and may not be in its lowest form.", "eV": {"r²SCAN+rVV10": -0.48, "HSE06-D3(BJ)": -0.32, "rev-vdW-DF2": -0.38, "RPBE": 0.0}, "agreement": "The slab's 3 methods with dispersion agree on the sign, and span 0.16 eV, or 33% of r²SCAN+rVV10's value.", "zero_point_term_to_add_eV": {"r²SCAN+rVV10": 0.1}}, {"quantity": "reaction energy before anything leaves", "definition": "The energy of the path's end less that of the reactants apart.", "eV": {"r²SCAN+rVV10": -1.36, "HSE06-D3(BJ)": -1.19, "rev-vdW-DF2": -1.24, "RPBE": -0.46}, "agreement": "The slab's 3 methods with dispersion agree on the sign, and span 0.17 eV, or 13% of r²SCAN+rVV10's value. RPBE, without dispersion, has the same sign as r²SCAN+rVV10.", "zero_point_term_to_add_eV": {"r²SCAN+rVV10": 0.22}}, {"quantity": "desorption energy of what leaves", "definition": "The energy of the products apart less that of the path's end. It includes the surface's relaxation afterwards, and no barrier to it was searched for.", "eV": {"r²SCAN+rVV10": 0.89, "HSE06-D3(BJ)": 0.87, "rev-vdW-DF2": 0.86, "RPBE": 0.46}, "agreement": "The slab's 3 methods with dispersion agree on the sign, and span 0.03 eV, or 3% of r²SCAN+rVV10's value. RPBE, without dispersion, has the same sign as r²SCAN+rVV10.", "zero_point_term_to_add_eV": {"r²SCAN+rVV10": -0.12}}], "notes": ["In the adsorbed complex a proton is already shared or has passed to a base, and no other bond has changed. That is the lowest state found before the highest saddle.", "A separate search over sites and conformers found no product of this equation alone that lies more than 0.05 eV below this path's.", "No rate is given, since the barrier or the vibrations that were calculated don't support one."], "states": {"about": "All of these are r²SCAN+rVV10's, unless a key names another method. An atom's number is its place in the cell, and a bonded neighbour is any atom within about 1.3 times the sum of the covalent radii, which at a saddle can be a mere contact. Energies count from the surface before the step, with any arriving gas far away. An imaginary wavenumber is from DFT's curvature along a direction that the optimiser's model gave, so its size is roughly a lower limit. Stiff vibrations are the harmonic ones above 1300 cm⁻¹, of the atoms around the reacting bonds alone. A slab's gap and edges are those of the whole thin slab at its k-points, surface states and underside included, so they aren't the material's own. Where a molecule has no bound empty level, its LUMO is a state of its box. The dipole is the whole cell's, and is positive where its positive end is on top. Bader's charges are from VASP's smooth valence density, in basins that critic2 found, and in tests lay up to 0.23 e from those of our DFT code (about 6% of Si's, and 10% of H's). ", "in_order": [{"state": "the surface before the step", "is": "a minimum", "lengths_Å": {"Si84–O74": 1.62}, "bonded_neighbours_Å": {"O74": "Si84 1.62, Si60 1.65", "Si84": "F113 1.59, O74 1.62, O78 1.62, N77 1.70"}, "bader_charges_e": {"O74": -1.63, "Si84": 3.23}, "gap_eV": {"r²SCAN+rVV10": 4.48, "HSE06-D3(BJ)": 5.28}, "band_edges_from_the_vacuum_eV": {"r²SCAN+rVV10": {"highest_filled": -6.01, "lowest_empty": -1.52}, "HSE06-D3(BJ)": {"highest_filled": -6.67, "lowest_empty": -1.39}}, "dipole_e_Å": -0.38, "angles_deg": {"Si84–O74–Si60": 125}}, {"state": "the first arriving gas", "is": "a molecule of HF", "lengths_Å": {"F114–H115": 0.92}, "stiff_vibrations_per_cm": [4055], "bonded_neighbours_Å": {"F114": "H115 0.92", "H115": "F114 0.92"}, "bader_charges_e": {"F114": -0.77, "H115": 0.77}, "homo_lumo_gap_eV": {"r²SCAN+rVV10": 9.72, "HSE06-D3(BJ)": 10.73}}, {"state": "the second arriving gas", "is": "a molecule of NH₃", "lengths_Å": {"N116–H117": 1.01}, "stiff_vibrations_per_cm": [1663, 1665, 3449, 3570, 3574], "bonded_neighbours_Å": {"N116": "H118 1.01, H117 1.01, H119 1.01", "H117": "N116 1.01"}, "bader_charges_e": {"N116": -1.23, "H117": 0.41}, "homo_lumo_gap_eV": {"r²SCAN+rVV10": 6.21, "HSE06-D3(BJ)": 6.75}}, {"state": "the adsorbed complex", "is": "a minimum off the path, the lowest that was found before the step's heavy atoms react, which may lie at another site", "energy_eV": -1.73, "lengths_Å": {"N116–H115": 1.13, "F114–H115": 1.35, "N116–H117": 1.02, "F114–H110": 1.5, "F114–H105": 1.66}, "stiff_vibrations_per_cm": [1499, 1567, 1686, 1711, 1942, 3198, 3379, 3561], "bonded_neighbours_Å": {"H105": "O104 0.99", "H110": "O109 1.01", "F114": "none", "H115": "N116 1.13", "N116": "H119 1.01, H117 1.02, H118 1.03, H115 1.13", "H117": "N116 1.02"}, "bader_charges_e": {"H105": 0.72, "H110": 0.71, "F114": -0.79, "H115": 0.62, "N116": -1.35, "H117": 0.52, "sum over the atoms from the gas": 0.03}, "gap_eV": {"r²SCAN+rVV10": 4.46, "HSE06-D3(BJ)": 5.25}, "dipole_e_Å": -0.09}, {"state": "the path's start", "is": "a minimum", "energy_eV": -1.67, "lengths_Å": {"Si84–F114": 1.63, "N116–H115": 1.02, "O74–H117": 1.63, "F114–H115": 2.12, "N116–H117": 1.06, "Si84–O74": 1.79}}, {"state": "the saddle", "is": "a saddle", "energy_eV": -1.06, "lengths_Å": {"Si84–F114": 1.6, "N116–H115": 1.01, "O74–H117": 1.02, "F114–H115": 2.28, "N116–H117": 1.71, "Si84–O74": 2.05}, "angles_deg": {"H115–F114–Si84": 134, "O74–Si84–F114": 83, "F114–H115–N116": 107, "H117–N116–H115": 111, "N116–H117–O74": 162, "Si84–O74–H117": 111}, "stiff_vibrations_per_cm": [1319, 1626, 1662, 2704, 3392, 3491, 3559], "bonded_neighbours_Å": {"O74": "H117 1.02, Si60 1.68, Si84 2.05", "Si84": "F114 1.60, F113 1.68, O78 1.64, O74 2.05, N77 1.70", "F114": "Si84 1.60", "H115": "N116 1.01", "N116": "H115 1.01, H118 1.02, H119 1.02", "H117": "O74 1.02"}, "bader_charges_e": {"O74": -1.53, "Si84": 3.24, "F114": -0.85, "H115": 0.44, "N116": -1.3, "H117": 0.66}, "gap_eV": {"r²SCAN+rVV10": 4.52, "HSE06-D3(BJ)": 5.3}, "dipole_e_Å": -0.21}, {"state": "the path's end", "is": "a minimum", "energy_eV": -1.36, "lengths_Å": {"Si84–F114": 1.59, "N116–H115": 1.01, "O74–H117": 0.97, "F114–H115": 2.01, "N116–H117": 3.12, "Si84–O74": 2.51}, "stiff_vibrations_per_cm": [1653, 1683, 3373, 3508, 3566, 3705], "bonded_neighbours_Å": {"O74": "H117 0.97, Si60 1.66", "Si84": "F114 1.59, F113 1.63, O78 1.62, N77 1.68", "F114": "Si84 1.59", "H115": "N116 1.01", "N116": "H118 1.01, H115 1.01, H119 1.02", "H117": "O74 0.97"}, "bader_charges_e": {"O74": -1.48, "Si84": 3.23, "F114": -0.85, "H115": 0.46, "N116": -1.3, "H117": 0.67}, "gap_eV": {"r²SCAN+rVV10": 4.53, "HSE06-D3(BJ)": 5.33}, "dipole_e_Å": -0.19}, {"state": "the surface after the step", "is": "a minimum", "lengths_Å": {"Si84–F114": 1.58, "O74–H117": 0.97, "Si84–O74": 2.45}, "stiff_vibrations_per_cm": [3705], "bonded_neighbours_Å": {"O74": "H117 0.97, Si60 1.65", "Si84": "F114 1.58, F113 1.64, O78 1.63, N77 1.69", "F114": "Si84 1.58", "H117": "O74 0.97"}, "bader_charges_e": {"O74": -1.48, "Si84": 3.23, "F114": -0.84, "H117": 0.67}, "gap_eV": {"r²SCAN+rVV10": 4.53, "HSE06-D3(BJ)": 5.31}, "band_edges_from_the_vacuum_eV": {"r²SCAN+rVV10": {"highest_filled": -6.1, "lowest_empty": -1.58}, "HSE06-D3(BJ)": {"highest_filled": -6.79, "lowest_empty": -1.48}}, "dipole_e_Å": -0.42}, {"state": "the leaving gas", "is": "a molecule of NH₃", "lengths_Å": {"N116–H115": 1.01}, "stiff_vibrations_per_cm": [1662, 1665, 3449, 3570, 3574], "bonded_neighbours_Å": {"H115": "N116 1.01", "N116": "H119 1.01, H118 1.01, H115 1.01"}, "bader_charges_e": {"H115": 0.41, "N116": -1.23}, "homo_lumo_gap_eV": {"r²SCAN+rVV10": 6.21, "HSE06-D3(BJ)": 6.75}}]}, "structures": {"about": "Positions in Å of the reacting groups and the atoms that hold them, with the vacuum along +z. The minima and saddles are r²SCAN+rVV10's. The slab is periodic in its plane, so two bonded atoms may be printed a cell apart.", "the path's start": "Si60 5.93 0.23 13.52; O74 6.54 1.08 14.77; N77 4.38 2.39 14.80; O78 7.08 3.54 14.82; Si84 5.92 2.58 15.53; F113 5.36 3.97 16.42; F114 6.29 1.93 16.98; H115 7.47 0.23 17.44; N116 8.01 -0.11 16.65; H117 7.57 0.36 15.81; H118 8.99 0.18 16.75; H119 7.89 -1.14 16.53", "the saddle": "Si60 5.93 0.19 13.50; O74 6.59 1.03 14.79; N77 4.41 2.41 14.79; O78 7.07 3.57 14.90; Si84 5.84 2.75 15.63; F113 5.30 4.11 16.46; F114 6.17 1.99 17.00; H115 7.77 0.50 17.64; N116 7.97 -0.08 16.83; H117 7.25 0.58 15.43; H118 8.88 -0.53 16.98; H119 7.33 -0.87 16.84", "the path's end": "Si60 5.92 0.15 13.44; O74 6.70 0.92 14.69; N77 4.42 2.44 14.85; O78 6.98 3.68 15.05; Si84 5.72 2.96 15.77; F113 5.18 4.22 16.66; F114 6.13 2.01 16.98; H115 7.55 0.67 17.44; N116 8.30 -0.01 17.43; H117 7.65 0.94 14.53; H118 8.43 -0.34 18.38; H119 7.97 -0.81 16.88"}, "notes_on_the_results": {"doubts": ["At the path's start F114–H115 parted already. No saddle was located for that, and one may lie higher."]}, "run_times": ["r²SCAN+rVV10 relaxation in VASP, with the learned potential PET-MAD choosing the steps (113 atoms): 473 s on 16 vCPUs (AMD EPYC).", "r²SCAN+rVV10 single point in VASP, after a rough start in RPBE, 20 runs (113 to 119 atoms): 179 to 973 s each on 32 vCPUs (AMD EPYC, Intel Xeon).", "search for the lowest product with the learned potential PET-MAD and D3(BJ), 2 runs (115 to 119 atoms): 466 to 473 s each on 16 vCPUs (AMD EPYC).", "search for the step's paths with the learned potential PET-MAD and D3(BJ) (119 atoms): 6,078 s on 16 vCPUs (AMD EPYC).", "starts for a second search with the learned potential PET-MAD and D3(BJ) (119 atoms): 552 s on 8 vCPUs (AMD EPYC).", "searches for saddles and their ends with a learned potential, and not DFT (119 atoms): 170 s on one shared H100.", "single points on a second search's paths with the learned potential PET-MAD and D3(BJ) (119 atoms): 251 s on 4 vCPUs (Intel Xeon).", "r²SCAN+rVV10 relaxation in VASP, with the learned potential PET-MAD choosing the steps, 16 runs (113 to 119 atoms): 182 to 491 s each on 32 vCPUs (AMD EPYC).", "r²SCAN+rVV10 relaxation of a molecule in VASP, with the learned potential PET-MAD choosing the steps, 4 runs (2 to 4 atoms): 81 to 112 s each on 8 vCPUs (AMD EPYC, Intel Xeon).", "r²SCAN+rVV10 single point of a molecule in VASP, after a rough start in RPBE, 4 runs (2 to 4 atoms): 94 to 102 s each on 8 vCPUs (AMD EPYC, Intel Xeon).", "r²SCAN+rVV10 search for saddles and their ends in VASP, with the learned potential PET-MAD choosing the steps (119 atoms): 4,034 s on 32 vCPUs (AMD EPYC).", "first guesses at the step's saddles with the learned potential PET-MAD and D3(BJ) (115 atoms): 449 s on 16 vCPUs (AMD EPYC).", "relaxations with a learned potential, and not DFT (115 atoms): 57 s on one shared H100.", "checks of the proposed structures with the learned potential PET-MAD and D3(BJ) (115 atoms): 29 s on 8 vCPUs (AMD EPYC).", "rev-vdW-DF2 single point of a molecule in VASP, after a rough start in RPBE, 3 runs (2 to 4 atoms): 31 to 34 s each on 8 vCPUs (AMD EPYC, Intel Xeon).", "RPBE single point of a molecule in VASP, after a rough start in RPBE, 3 runs (2 to 4 atoms): 20 to 21 s each on 8 vCPUs (AMD EPYC, Intel Xeon).", "HSE06-D3(BJ) single point of a molecule in VASP, after a rough start in RPBE, 3 runs (2 to 4 atoms): 25 to 30 s each on 8 vCPUs (AMD EPYC, Intel Xeon).", "rev-vdW-DF2 single point in VASP, after a rough start in RPBE, 5 runs (113 to 119 atoms): 126 to 203 s each on 16 vCPUs (AMD EPYC, Intel Xeon).", "RPBE single point in VASP, after a rough start in RPBE, 5 runs (113 to 119 atoms): 124 to 231 s each on 16 vCPUs (AMD EPYC, Intel Xeon).", "HSE06-D3(BJ) single point in VASP, after a rough start in RPBE, 5 runs (113 to 119 atoms): 271 to 508 s each on 32 vCPUs (AMD EPYC, Intel Xeon).", "r²SCAN+rVV10 force constants by finite differences in VASP, 5 runs (113 to 119 atoms): 1,636 to 4,050 s each on 32 vCPUs (AMD EPYC, Intel Xeon).", "r²SCAN+rVV10 force constants by finite differences in VASP, 3 runs (2 to 4 atoms): 263 to 469 s each on 8 vCPUs (AMD EPYC, Intel Xeon).", "search for adsorbed complexes with the learned potential PET-MAD and D3(BJ), 3 runs (119 atoms): 830 to 966 s each on 16 vCPUs (AMD EPYC, Intel Xeon)."]}